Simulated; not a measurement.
{"formula": "Cs5AuP2", "space_group": "P6_3/mmc", "property": "band gap", "method": {"name": "HSE06, without phonons or spin–orbit coupling, but for the values that name the coupling", "program": "dft", "known_error": "In our tests on 27 semiconductors to which it gave under 1 eV, HSE06 missed the measured gap by 0.2 eV on average."}, "notes": ["The change that spin–orbit coupling makes to the gap is from HSE06 made self-consistent with it."], "caution": "The crystal's structure or ground state is in some doubt; see the notes after the results.", "values": {"band_gap_eV": 0.81, "gap_type": "indirect", "valence_top_at": "M", "conduction_bottom_at": "Γ", "least_direct_gap_eV": 1.22, "least_direct_gap_at": "Γ", "band_gap_with_spin_orbit_eV": 0.81, "least_direct_gap_with_spin_orbit_eV": 1.14}, "structure": {"cell": {"a": 6.103, "c": 19.54}, "sites": [["Cs", "2c", "1/3", "2/3", 0.25], ["Cs", "4e", 0, 0, 0.1491], ["Cs", "4f", "1/3", "2/3", 0.0491], ["Au", "2d", "1/3", "2/3", 0.75], ["P", "4f", "1/3", "2/3", 0.6273]], "relaxed_in": "r²SCAN+rVV10", "starting_structure": "a calculated one, made by putting other elements into a structure from the Materials Project or the Crystallography Open Database and relaxing it with the learned potential PET-OMat"}, "ground_state": {"method": "r²SCAN+rVV10", "program": "dft", "energy_above_hull_meV_per_atom": 5, "band_gap_eV": 0.33, "band_gap_with_spin_orbit_eV": 0.34, "magnetic_order": "none"}, "notes_on_the_results": {"notes": ["The remaining notes are on the crystal's structure and ground state.", "The crystal lies 5 meV per atom above another structure of this formula, one from our own calculations in space group R-3m."]}, "run_times": {"this_property": ["HSE06 single point with band energies (16 atoms, 50 k-points, bands at 4 k-points): 65 s on 32 vCPUs (Intel Xeon).", "HSE06 single point with band energies (16 atoms, 9 k-points, bands at 1 k-point): 24 s on 16 vCPUs (Intel Xeon).", "HSE06+SOC single point with band energies (16 atoms, 9 k-points, bands at 1 k-point): 88 s on 32 vCPUs (Intel Xeon).", "Together these used 88 vCPU-minutes."]}}